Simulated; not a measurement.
{"formula": "Tb3ReO7", "space_group": "Amm2", "property": "band gap", "method": {"name": "HSE06, without phonons or spin–orbit coupling", "program": "our DFT code", "known_error": "In our one test on a magnet of a 4d or 5d metal HSE06's gap was about 2 eV wider than the measured one, and in 44 magnetic insulators of 3d metals it missed by 0.7 eV on average."}, "notes": ["Whether the gap is direct is judged in the zone of the magnetic cell, which is twice as large as the crystal's primitive cell and folds its bands.", "Real 4f levels can lie within the gap, and absorb light below it.", "HSE06 with spin–orbit coupling isn't set up here for magnets.", "Spin–orbit coupling, which is left out, may change this gap.", "An atomic sphere holds only a third to three quarters of a 4d or 5d ion's spin.", "The remaining notes are on the crystal's structure and ground state.", "Tb is calculated as trivalent, with its 4f electrons held in the core, so their moment and levels are left out. Its PAW file is pslibrary's, regenerated with an added f projector that was set by agreement with VASP.", "r²SCAN can choose the wrong magnetic order, or give one to a crystal that really has none."], "caution": "Some of these results are doubtful; see the notes after them.", "values": {"band_gap_eV": 1.69, "gap_type": "indirect", "least_direct_gap_eV": 1.75, "band_gap_with_spin_orbit_eV": null, "sizes_of_the_largest_moments_within_atomic_spheres_μB": {"Re": 0.87}}, "structure": {"cell": {"a": 7.385, "b": 10.467, "c": 7.446}, "sites": [["Tb", "4c", 0.247, 0, 0], ["Tb", "4d", 0, 0.222, 0.3356], ["Tb", "4e", 0.5, 0.2264, 0.749], ["Re", "4c", 0.2517, 0, 0.5435], ["O", "2a", 0, 0, 0.4537], ["O", "2b", 0.5, 0, 0.6489], ["O", "4d", 0, 0.1349, 0.0639], ["O", "4e", 0.5, 0.1323, 0.0239], ["O", "8f", 0.2119, 0.1259, 0.7421], ["O", "8f", 0.2925, 0.135, 0.3796]], "relaxed_in": "r²SCAN", "starting_structure": "a measured one from the Crystallography Open Database"}, "ground_state": {"method": "r²SCAN", "program": "our DFT code", "energy_above_hull_meV_per_atom": 32, "band_gap_eV": 0.46, "magnetic_order_without_4f_moments": "antiferromagnetic"}, "notes_on_the_results": {"notes": ["HSE06 can hold up moments and open a false gap in a compound of a 4d or 5d metal that is really a metal, as many ruthenates and molybdates are.", "The remaining notes are on the crystal's structure and ground state.", "The crystal's relaxation began in space group Cmcm with 22 atoms in the primitive cell, and didn't keep that symmetry.", "Tb's filled 4f level can really lie above the anions' bands, and narrow the gap greatly. Tb₂O₃'s measured optical gap is 3.8 eV (quoted by Gillen et al., arXiv:1208.0503), while in our test HSE06 gave 5.1 with Tb's 4f shell frozen.", "Against the structure on which the magnetic orders were first compared, the lowest one's relaxation strains the crystal by up to 2.5% and shifts atoms by up to 0.34 Å.", "The ground state leaves out spin–orbit coupling, which is strong on Re, and can change or remove the moments, and with them the order and any gap."]}, "run_times": {"this_property": ["Our DFT code, HSE06 single point with band energies (44 atoms, 18 k-points, bands at 4 k-points, spin-polarised): 15 min on 32 vCPUs (AMD EPYC)."]}}